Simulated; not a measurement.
{"material": "amorphous SiO₂/largely crystalline HfO₂ with an oxide layer of 75% Tb and 25% Ca", "family": "dipole layers between amorphous silica and largely crystalline hafnia", "design": {"dopant": "Tb", "codopant": "Ca", "share": 25}, "added_cations_1e14_per_cm2": {"Ca": 1.81, "Tb": 5.44}, "method": "Learned potentials made this structure. NEP89 quenched the two films, and PET-MAD relaxed them, and then, with every mass set to 25 u, melted the middle of the stack at 5000 K, held it at 3200 K for 4.5 ps, cooled it to 1400 K in 9 ps and then to 100 K, and relaxed it. r²SCAN in our DFT code at 500 eV (PAW, Γ point, dipole correction) then relaxed it for up to 12 steps, towards 0.12 eV/Å. Atoms tagged 0 stayed where the potentials put them, and those tagged 2 moved as one body. The undoped stacks' and crystalline oxides' values were calculated beforehand in our DFT code, with the same PAW files. A threshold shift is the vacuum step of a blank, which is the same stack with a layer of HfO₂, less this stack's. The learned potential is poor for open 4f shells, so it melted Y in place of Tb, and only the DFT relaxation tells the two apart. There Tb is trivalent, with its 4f electrons held in the core, so their levels are left out of the gap.", "check_against_measurements": "This method missed its check: for six elements, differences between mean shifts were 0.32 V off, where 0.25 was allowed and predicting no change gives 0.44. That supports a large change's direction, and not its size. The other quantities are unchecked. No measured shift was compared for Ca. No measured shift was compared for Tb.", "limits": "There is no silicon channel, gate metal or fixed charge, and the layer was put at the interface by hand. The potentials have no explicit long-range electrostatics. PET-MAD's energies favour large dipoles more than r²SCAN's do, so it probably exaggerates differences between layers. The slab's free faces can set its gap. The melt's height is fixed by an assumed volume for each oxide, which the added thickness mostly repeats.", "note": "This is one small glass. Its step scatters from glass to glass by 0.6 to 1.2 V, depending on the layer, so only the mean of many is a prediction. A state's shares are as our DFT code divides it among the atoms, and another division would give other shares.", "caution": "Some of these results are doubtful; see the notes after them.", "zero_of_the_shifts": "The blank only adds HfO₂ to HfO₂, which should shift nothing, yet its vacuum step lies 0.26 ± 0.05 V from that of the stack with no layer, for an unknown cause. So the zero of these shifts is unsure by about that much, and those from the blank were mostly more negative than the measured ones.", "threshold_shift_of_all_cells_V": {"mean": -0.544, "standard_error": 0.074, "cells": 127, "mean_from_the_stack_with_no_layer": -0.282}, "r2SCAN": {"vacuum_step_hafnia_less_silica_eV": -0.77, "slab_gap_eV": 4.464, "highest_filled_state_shares": {"O": 0.95, "Si": 0.0, "Hf": 0.02, "Tb": 0.02, "Ca": 0.0}, "lowest_empty_state_shares": {"O": 0.39, "Si": 0.0, "Hf": 0.6, "Tb": 0.0, "Ca": 0.0}, "threshold_shift_V": -0.228, "largest_force_left_eV_per_angstrom": 0.146, "dopants": {"Ca": {"effective_coordination_number": 5.15, "oxygen_bond_angstrom": 2.309, "share_of_its_oxygens_on_Si": 0.42, "share_of_its_oxygens_on_Hf": 0.67}, "Tb": {"effective_coordination_number": 5.75, "oxygen_bond_angstrom": 2.302, "share_of_its_oxygens_on_Si": 0.32, "share_of_its_oxygens_on_Hf": 0.8}}, "Si_O_Si_bridges": 43, "oxygens_on_one_Si": 10, "O_O_bonds": 0}, "structure_from_the_learned_potentials": {"cell_angstrom": [10.5, 10.5, 29.0], "elements": "O O Si Si Si Si O Si O O O Si O O O O O O O O Si Si Si Si O O O O O O O Si O O O O O O Si O Si O O O Si Si Si Si O O Si Si Si O O O Si O O O O O O Si Si Si O O O O O O Hf O O O Hf O Hf O O Hf Hf O Hf O O O O Hf O Hf Hf O O O O O O O O O O O O O O O O Hf O O Hf Hf O Hf O O O O Hf Hf Hf O Hf Hf Hf Hf O O O O O O Hf O O O O Hf Hf O O Hf O Tb O O Tb O O Ca O Tb O Tb O O Ca O Tb O Tb", "tags": "0100001111100111010100100100001000100110110110111110111110110001001100001121112222212221222111221122212121111112122221121212122112112221121121211111111111111111111", "positions_angstrom": [[1.488, 1.186, 7.113], [4.046, 1.195, 10.549], [5.208, 3.607, 6.457], [2.001, 6.512, 8.678], [0.108, 1.765, 7.808], [2.524, 10.424, 6.887], [8.24, 0.804, 13.176], [0.055, 0.45, 10.528], [6.018, 5.696, 15.663], [3.875, 0.991, 13.385], [0.726, 9.512, 10.191], [10.142, 4.735, 8.108], [2.964, 9.984, 8.406], [8.967, 0.298, 10.434], [4.462, 9.212, 10.03], [9.727, 6.677, 14.348], [0.076, 7.246, 5.314], [8.237, 5.626, 11.433], [6.92, 10.474, 6.326], [5.042, 9.146, 12.739], [5.449, 0.636, 6.66], [6.545, 5.991, 6.599], [4.654, 4.804, 12.008], [3.738, 6.014, 6.322], [5.057, 3.62, 8.074], [6.803, 3.856, 9.926], [7.717, 6.801, 5.843], [5.443, 2.107, 5.98], [2.614, 6.814, 5.49], [1.752, 9.341, 5.956], [2.105, 7.212, 10.118], [5.653, 4.68, 9.137], [9.348, 0.839, 7.298], [1.266, 7.563, 7.682], [8.554, 8.107, 10.691], [9.539, 5.99, 7.287], [3.376, 6.123, 7.907], [2.418, 9.066, 12.079], [8.205, 4.223, 10.595], [9.103, 8.836, 6.428], [5.465, 8.85, 11.219], [0.396, 1.591, 9.417], [10.342, 3.314, 7.327], [0.29, 0.802, 12.106], [7.553, 2.271, 12.764], [9.23, 7.217, 6.243], [4.456, 1.783, 12.063], [7.592, 7.12, 11.563], [4.656, 5.108, 10.36], [9.264, 4.35, 9.404], [9.854, 0.449, 13.404], [4.172, 0.146, 9.285], [1.42, 8.323, 11.087], [8.491, 3.036, 11.669], [7.487, 7.432, 13.144], [0.34, 7.565, 12.053], [0.036, 7.901, 13.613], [7.96, 9.428, 8.523], [3.95, 3.316, 12.132], [6.718, 9.875, 10.962], [6.523, 4.466, 6.031], [3.907, 4.44, 5.894], [3.986, 0.092, 6.14], [8.042, 9.532, 10.117], [1.427, 7.761, 6.065], [8.323, 10.082, 7.096], [6.081, 7.355, 10.981], [3.778, 5.795, 12.973], [5.176, 6.732, 6.132], [1.083, 5.178, 8.718], [6.45, 5.825, 8.25], [5.37, 0.556, 8.279], [5.869, 9.771, 18.067], [6.1, 4.811, 12.719], [7.764, 4.227, 21.864], [0.799, 5.446, 18.084], [4.289, 7.094, 19.505], [4.464, 8.446, 17.819], [7.765, 8.008, 23.243], [0.769, 6.761, 21.662], [4.264, 4.232, 21.874], [6.015, 5.343, 22.147], [4.263, 8.01, 23.249], [9.775, 4.216, 16.284], [6.015, 0.099, 22.156], [0.765, 4.232, 21.873], [9.514, 1.462, 23.636], [6.036, 5.706, 19.897], [2.514, 1.466, 23.643], [4.264, 2.762, 23.267], [6.015, 1.464, 23.633], [0.784, 6.927, 19.533], [7.64, 7.176, 19.552], [2.567, 5.573, 19.991], [2.515, 9.159, 23.68], [2.514, 3.911, 23.686], [2.354, 2.895, 16.766], [9.651, 0.259, 19.988], [9.511, 3.907, 23.685], [0.767, 9.486, 21.863], [4.257, 1.513, 21.68], [1.408, 8.05, 14.49], [2.513, 6.716, 23.627], [4.089, 0.626, 17.842], [7.763, 1.509, 21.678], [9.474, 5.531, 20.01], [10.12, 2.801, 18.796], [4.244, 5.806, 17.907], [2.336, 2.867, 19.52], [4.114, 1.692, 19.556], [5.943, 0.599, 19.71], [4.252, 6.762, 21.663], [9.608, 9.595, 18.237], [0.766, 8.009, 23.248], [6.017, 9.155, 23.675], [2.515, 0.105, 22.161], [7.765, 9.482, 21.857], [7.718, 8.856, 18.019], [5.572, 3.167, 16.258], [4.263, 9.486, 21.863], [3.218, 9.419, 13.839], [0.764, 2.762, 23.268], [5.981, 4.697, 17.622], [9.516, 6.712, 23.615], [0.889, 1.469, 19.647], [9.514, 5.342, 22.147], [2.514, 5.349, 22.152], [2.751, 4.394, 18.176], [5.968, 8.304, 19.785], [6.018, 3.908, 23.686], [7.754, 5.96, 17.897], [2.57, 0.342, 20.068], [6.013, 6.715, 23.614], [0.766, 1.514, 21.681], [7.764, 2.76, 23.264], [0.461, 8.145, 17.48], [6.144, 0.203, 16.102], [9.513, 9.152, 23.673], [4.637, 3.432, 18.696], [9.266, 4.538, 18.212], [9.516, 0.099, 22.156], [2.424, 8.057, 19.394], [7.763, 6.755, 21.66], [4.18, 6.164, 14.894], [2.685, 10.418, 15.526], [7.627, 5.393, 14.12], [10.335, 1.272, 14.666], [7.667, 3.091, 14.16], [7.421, 2.025, 16.112], [4.188, 8.083, 14.968], [0.854, 0.372, 17.918], [7.987, 1.733, 19.473], [2.623, 5.53, 15.917], [2.507, 9.408, 17.499], [7.548, 3.37, 18.028], [0.315, 2.122, 16.513], [9.694, 9.334, 13.676], [8.79, 0.796, 17.328], [6.867, 9.409, 14.062], [6.088, 1.833, 12.257], [0.656, 6.339, 16.003], [9.557, 8.078, 19.684], [3.99, 1.665, 15.832]]}, "structure_after_r2SCAN": {"cell_angstrom": [10.5, 10.5, 29.0], "elements": "O O Si Si Si Si O Si O O O Si O O O O O O O O Si Si Si Si O O O O O O O Si O O O O O O Si O Si O O O Si Si Si Si O O Si Si Si O O O Si O O O O O O Si Si Si O O O O O O Hf O O O Hf O Hf O O Hf Hf O Hf O O O O Hf O Hf Hf O O O O O O O O O O O O O O O O Hf O O Hf Hf O Hf O O O O Hf Hf Hf O Hf Hf Hf Hf O O O O O O Hf O O O O Hf Hf O O Hf O Tb O O Tb O O Ca O Tb O Tb O O Ca O Tb O Tb", "tags": "0100001111100111010100100100001000100110110110111110111110110001001100001121112222212221222111221122212121111112122221121212122112112221121121211111111111111111111", "positions_angstrom": [[1.488, 1.186, 7.113], [4.073, 1.24, 10.488], [5.208, 3.607, 6.457], [2.001, 6.512, 8.678], [0.108, 1.765, 7.808], [2.524, 10.424, 6.887], [8.32, 0.745, 13.033], [0.098, 0.418, 10.476], [6.455, 5.746, 15.515], [4.222, 0.864, 13.221], [0.778, 9.517, 10.052], [10.142, 4.735, 8.108], [2.964, 9.984, 8.406], [9.019, 0.156, 10.472], [4.558, 9.22, 10.011], [9.983, 6.612, 14.231], [0.076, 7.246, 5.314], [8.191, 5.444, 11.483], [6.92, 10.474, 6.326], [5.07, 8.803, 12.702], [5.449, 0.636, 6.66], [6.545, 5.991, 6.599], [4.547, 4.872, 12.0], [3.738, 6.014, 6.322], [5.057, 3.62, 8.074], [6.78, 3.822, 9.917], [7.717, 6.801, 5.843], [5.443, 2.107, 5.98], [2.614, 6.814, 5.49], [1.752, 9.341, 5.956], [2.202, 7.232, 10.085], [5.653, 4.68, 9.137], [9.348, 0.839, 7.298], [1.266, 7.563, 7.682], [8.615, 7.906, 10.502], [9.539, 5.99, 7.287], [3.376, 6.123, 7.907], [2.483, 9.207, 11.92], [8.219, 4.124, 10.512], [9.103, 8.836, 6.428], [5.508, 8.69, 11.164], [0.365, 1.614, 9.414], [10.342, 3.314, 7.327], [0.384, 0.776, 12.048], [7.738, 2.216, 12.54], [9.23, 7.217, 6.243], [4.607, 1.803, 11.955], [7.655, 6.995, 11.454], [4.653, 5.096, 10.35], [9.223, 4.42, 9.348], [9.923, 0.388, 13.303], [4.172, 0.146, 9.285], [1.501, 8.379, 10.986], [8.66, 2.829, 11.353], [7.665, 7.383, 13.006], [0.406, 7.617, 11.92], [0.161, 7.886, 13.497], [7.96, 9.428, 8.523], [4.037, 3.306, 12.137], [6.83, 9.675, 11.068], [6.523, 4.466, 6.031], [3.907, 4.44, 5.894], [3.986, 0.092, 6.14], [8.112, 9.402, 10.104], [1.427, 7.761, 6.065], [8.323, 10.082, 7.096], [6.148, 7.215, 10.858], [3.582, 5.893, 12.804], [5.176, 6.732, 6.132], [1.083, 5.178, 8.718], [6.45, 5.825, 8.25], [5.37, 0.556, 8.279], [6.678, 9.547, 17.726], [5.87, 5.072, 12.962], [8.481, 4.001, 21.477], [1.518, 5.215, 17.72], [5.015, 6.919, 19.155], [5.241, 8.262, 17.508], [8.482, 7.782, 22.856], [1.487, 6.535, 21.275], [4.982, 4.007, 21.487], [6.732, 5.117, 21.761], [4.98, 7.785, 22.862], [10.574, 4.031, 15.871], [6.732, -0.127, 21.769], [1.482, 4.006, 21.487], [10.231, 1.236, 23.249], [6.773, 5.451, 19.493], [3.231, 1.241, 23.256], [4.981, 2.537, 22.88], [6.732, 1.238, 23.247], [1.486, 6.707, 19.149], [8.373, 6.885, 19.153], [3.236, 5.355, 19.644], [3.232, 8.933, 23.293], [3.232, 3.685, 23.3], [3.128, 2.765, 16.389], [10.339, 0.044, 19.642], [10.228, 3.681, 23.298], [1.484, 9.26, 21.477], [4.974, 1.288, 21.294], [1.577, 8.111, 14.261], [3.23, 6.49, 23.24], [4.759, 0.387, 17.456], [8.48, 1.283, 21.291], [10.177, 5.282, 19.596], [10.875, 2.499, 18.253], [4.909, 5.598, 17.63], [3.024, 2.608, 19.114], [4.805, 1.444, 19.171], [6.646, 0.36, 19.348], [4.97, 6.536, 21.276], [10.245, 9.322, 17.936], [1.484, 7.783, 22.861], [6.734, 8.929, 23.288], [3.232, -0.121, 21.774], [8.482, 9.256, 21.47], [8.412, 8.428, 17.614], [6.303, 3.025, 15.911], [4.98, 9.26, 21.477], [3.282, 9.354, 13.721], [1.482, 2.536, 22.881], [6.659, 4.501, 17.314], [10.233, 6.486, 23.228], [1.583, 1.204, 19.266], [10.232, 5.117, 21.76], [3.231, 5.123, 21.765], [3.44, 4.205, 17.86], [6.728, 8.064, 19.462], [6.735, 3.683, 23.299], [8.493, 5.68, 17.464], [3.261, 0.1, 19.676], [6.73, 6.489, 23.227], [1.483, 1.288, 21.294], [8.482, 2.534, 22.877], [1.141, 7.843, 17.19], [6.736, 0.033, 15.722], [10.23, 8.926, 23.286], [5.348, 3.192, 18.357], [10.009, 4.274, 17.78], [10.233, -0.127, 21.77], [3.144, 7.833, 19.017], [8.48, 6.53, 21.273], [4.657, 6.168, 14.576], [2.838, 10.578, 15.267], [7.964, 5.378, 14.027], [10.261, 1.224, 14.601], [7.998, 3.148, 13.81], [8.178, 1.792, 15.763], [4.133, 8.066, 15.04], [1.455, 0.074, 17.562], [8.675, 1.547, 19.118], [3.276, 5.318, 15.605], [3.221, 9.117, 17.102], [8.28, 3.138, 17.622], [1.217, 1.815, 16.114], [9.768, 9.288, 13.598], [9.133, 0.393, 17.205], [7.055, 9.379, 13.786], [6.245, 1.925, 12.035], [1.247, 6.088, 15.639], [10.246, 7.858, 19.387], [4.719, 1.528, 15.535]]}, "notes_on_the_results": {"known_limit": "Where our DFT code holds a lanthanide's 4f shell in the core, it uses pslibrary's PAW files with an added f projector. That projector was set by agreement with VASP, so a repeat in VASP isn't wholly independent. "}, "run_times": ["melt and quench of 2 cells with the learned potential PET-MAD, 64 runs (163 atoms): 2,043 to 5,479 s each on 4 vCPUs (AMD EPYC, Intel Xeon).", "r²SCAN relaxation in our DFT code, 127 runs (163 atoms): 131 to 1,026 s each on 16 vCPUs (AMD EPYC, Intel Xeon).", "HSE06 single point in our DFT code, 4 runs (163 atoms): 568 to 912 s each on 16 vCPUs (AMD EPYC, Intel Xeon)."]}